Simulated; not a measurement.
{"formula": "Sr2MnPdO6", "space_group": "R-3", "property": "electric field gradients and quadrupole couplings", "method": {"name": "r²SCAN+U (U = 1.7 eV on Mn)", "program": "dft", "known_error": "In our tests on 74 crystals, none a known magnet or with a U, 83 quadrupole couplings lay typically 10% from the measured ones, but small ones can be far off, and in four salts with nearly degenerate d orbitals Fe's Mössbauer splittings were mostly 1.6 to 3 times too large."}, "notes": ["The gradients are for atoms at rest. Vzz is the tensor's principal value of largest size. A coupling is the size of eQVzz/h, for the isotope's tabulated quadrupole moment Q (Stone, IAEA, INDC(NDS)-0833, 2021).", "The gradients are those of the magnetic state, whose order, uneven filling of the orbitals or slight distortion can give a site a gradient or an asymmetry that the structure's symmetry forbids. Where it makes a site's atoms differ, the largest is given. An NQR line leaves out the hyperfine field of that order, which would split it.", "The remaining notes are on the crystal's structure and ground state.", "In our tests on oxides, the gap in r²SCAN with a U missed measured ones by 0.5 eV on average, and was about as often too wide as too narrow.", "r²SCAN+U can choose the wrong magnetic order, or give one to a crystal that really has none."], "caution": "The crystal's structure or ground state is in some doubt; see the notes after the results.", "structure": {"cell": {"a": 5.54, "c": 13.202}, "sites": [["Sr", "6c", 0, 0, 0.2501], ["Mn", "3a", 0, 0, 0], ["Pd", "3b", 0, 0, 0.5], ["O", "18f", 0.0092, 0.4493, 0.7482]], "relaxed_in": "r²SCAN+U (U = 1.7 eV on Mn)", "starting_structure": "a calculated one from the Alexandria database"}, "values": {"sites": {"Sr": {"Vzz_1e21_V_per_m2": 3.03, "asymmetry": 0.0, "isotope": "87Sr", "quadrupole_coupling_size_MHz": 22.3, "highest_NQR_line_MHz": 3.72}, "Mn": {"Vzz_1e21_V_per_m2": -0.168, "asymmetry": 0.0, "Vzz_axis": "along c", "isotope": "55Mn", "quadrupole_coupling_size_MHz": 1.34, "highest_NQR_line_MHz": 0.401}, "Pd": {"Vzz_1e21_V_per_m2": null}, "O": {"Vzz_1e21_V_per_m2": 15.8, "asymmetry": 0.14, "isotope": "17O", "quadrupole_coupling_size_MHz": 9.79, "highest_NQR_line_MHz": 2.93}}}, "ground_state": {"method": "r²SCAN+U", "program": "dft", "energy_above_hull_meV_per_atom": 64, "magnetic_order": "ferromagnetic"}, "notes_on_the_results": {"notes": ["In 10²¹ V/m², Vzz comes out as −1.51 (asymmetry 0.00) at Pd. That isn't given as a value, since it's what is left of large parts that cancel, on which our codes have disagreed.", "By Löwdin's projections, Mn's d orbitals hold 4.99 electrons, and dxy + dx²−y² − (dxz + dyz)/2 − dz² is −0.03, with z along the axis of Vzz. These counts move charge from anions to cations, so they compare only between sites with like neighbours, and to about 0.03 electron. A positive imbalance makes Vzz more positive, but uneven p orbitals, which aren't counted, often outweigh it.", "The remaining notes are on the crystal's structure and ground state.", "The electrons with a U may settle in several states, and this is the lowest that a search found in this cell."]}, "run_times": {"this_property": ["r²SCAN+U single point with electric field gradients (10 atoms, 400 k-points, spin-polarised): 15 s on 16 vCPUs (AMD EPYC).", "r²SCAN+U single point (10 atoms, 400 k-points, spin-polarised): 18 s on 16 vCPUs (AMD EPYC).", "Together these used 8.8 vCPU-minutes."]}}